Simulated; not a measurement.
{"formula": "WCr3B2", "space_group": "Fmm2", "property": "magnetic ground state among collinear orders", "method": {"name": "r²SCAN", "program": "dft", "known_error": "On metals of V to Ni other than oxides and halides in our tests, it told rightly whether a magnet has a net moment or is an antiferromagnet in 82 of 96, made strong magnets' net moments 14% too large on average, and gave moments to 13 of 22 that have no magnetic order. Its competing phases and elements may have used any of our builds. Put on one zero, their energies agreed within 0.13 meV per atom in nine of ten, but about one magnetic run in fifty ended in another state."}, "notes": ["The moments are spins alone, and a site's is that within a sphere whose radius is about 0.4 of its atom's shortest bond.", "A label such as Cr2 counts that element's sites, in the structure's order.", "The values with spin–orbit coupling rest on a further run, with no atom moved and the spins started along c. All the others leave it out.", "r²SCAN puts the magnetic metals Cr, Fe and Co too low in energy beside many of their compounds, so one that has been made can seem unstable, most of all where that element is among its competing phases.", "Plain r²SCAN's moments in the antiferromagnetic metals that we tested were about right where the measured ones are large, but 1 to 2 μB too high where those are about 2 μB or less. Plain r²SCAN also gives moments, small or large, to many metals that have no magnetic order."], "caution": "Some of these results are doubtful; see the notes after them.", "values": {"magnetic_order": "antiferromagnetic", "kind_of_order_is_decided_in_this_method": true, "net_moment_μB_per_formula_unit": 0.0, "site_moments_μB": {"Cr2": [1.06, -1.06]}, "with_spin_orbit": {"sizes_of_spin_moments_μB": {"Cr": {"from": 0.0, "to": 1.05}}}, "without_it_on_the_same_k_points": {"sizes_of_spin_moments_μB": {"Cr": {"from": 0.0, "to": 1.05}}}, "list_of_orders": [{"order": "the ground state's order (spins opposed in all of the Cr2–Cr2 pairs at 2.49 Å and all at 2.55 Å)", "energy_meV_per_magnetic_atom": -7.4}, {"order": "spins opposed in all of the Cr2–Cr2 pairs at 2.49 Å, none at 2.55 Å and none of the Cr1–Cr1 pairs at 4.31 Å (0.5 μB on Cr)", "energy_meV_per_magnetic_atom": -1.4}, {"order": "parallel spins (0.3 to 0.6 μB on only 2/3 of the Cr)", "energy_meV_per_magnetic_atom": -0.7}, {"order": "parallel spins (0.3 μB on Cr)", "energy_meV_per_magnetic_atom": 0}]}, "structure": {"cell": {"a": 4.396, "b": 7.476, "c": 7.443}, "sites": [["W", "4a", 0, 0, 0], ["Cr", "4a", 0, 0, 0.3335], ["Cr", "8c", 0, 0.1702, 0.6614], ["B", "8b", 0.25, 0.25, 0.4088]], "relaxed_in": "r²SCAN", "starting_structure": "a calculated one from the Open Quantum Materials Database"}, "ground_state": {"method": "r²SCAN", "program": "dft", "energy_above_hull_meV_per_atom": 106}, "notes_on_the_results": {"notes": ["By their coarse meshes of k-points, the list's energies can be several meV off.", "With no atom moved, an order that alternates from cell to cell lies 4.9 meV per magnetic atom lower than the order that the search found.", "Spins are opposed in all of the Cr2–Cr2 pairs at 2.50 Å and in all at 2.54 Å. The spins form alternating (010) layers, 1.2 to 2.5 Å apart.", "This is the lowest state found from 16 collinear starts. The list's distances and energies, per magnetic atom, are from rougher runs with fewer k-points, on the structure relaxed from parallel spins. With the two compared states relaxed and with the full k-points, this state lies 9.3 meV per magnetic atom below the state that is the list's zero. The list leaves out further states, from +0.7 up. The atoms that count as magnetic here are 2/3 of the Cr."]}}